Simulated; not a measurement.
{"material": "amorphous Fe₆₇B₂₇Ta₆", "nominal_atomic_percent": {"B": 27.0, "Fe": 67.0, "Ta": 6.0}, "how_its_cells_were_made": "The learned potential PET-OMat-S 1.0 cooled 4 melts of about 100 atoms (starting temperature 2500 to 2600 K) at 68 to 73 K/ps, with its pressure corrected to DFT's, to 45% of their starting temperature, and then to 300 K in a few ps. VASP, in r²SCAN at one k-point, with collinear spin from a ferromagnetic start, then relaxed each glass's atoms and volume at 0 K. So fast a quench leaves more disorder than a real glass has, and the composition may really crystallise or unmix.", "cell": "Number 2 of 4. One cell's values scatter about the glass's.", "atoms_in_the_cell": {"B": 28, "Fe": 69, "Ta": 6}, "structure": {"method": "A learned potential's quench, relaxed in r²SCAN by VASP.", "cubic_cell_side_angstrom": 10.226, "positions_angstrom": {"B": [[6.26, 1.73, 5.34], [3.85, 5.61, 5.68], [3.98, 2.28, 0.86], [8.53, 9.13, 5.87], [6.92, 9.53, 9.58], [2.49, 6.26, 2.67], [8.06, 4.81, 6.52], [5.81, 3.88, 3.41], [8.68, 4.63, 0.26], [2.21, 0.07, 0.3], [5.0, 8.81, 5.0], [8.17, 1.5, 1.7], [0.24, 2.14, 9.25], [2.39, 8.06, 3.7], [5.11, 0.65, 2.39], [9.38, 10.11, 4.65], [0.21, 1.31, 5.08], [3.16, 2.62, 7.43], [4.34, 9.69, 6.44], [2.74, 3.32, 4.01], [9.25, 3.89, 3.6], [0.97, 5.65, 1.86], [3.46, 8.53, 7.54], [3.94, 7.98, 0.23], [9.29, 1.23, 8.32], [0.05, 6.53, 4.67], [5.19, 4.89, 9.5], [1.69, 8.78, 7.51]], "Fe": [[8.69, 0.28, 10.19], [7.61, 3.78, 2.04], [4.48, 6.76, 8.95], [0.63, 4.21, 9.62], [2.87, 0.85, 2.19], [8.65, 9.3, 8.01], [0.03, 5.48, 6.56], [5.11, 9.46, 8.47], [2.15, 6.5, 0.27], [4.35, 4.5, 7.37], [5.99, 5.37, 5.39], [8.39, 8.12, 0.03], [4.34, 2.5, 2.94], [8.5, 5.59, 4.64], [2.36, 2.04, 9.73], [6.46, 5.45, 7.86], [8.67, 5.77, 8.6], [7.16, 9.94, 4.16], [8.04, 7.07, 6.57], [4.93, 7.32, 6.58], [8.91, 3.38, 7.96], [9.0, 1.8, 3.56], [6.92, 3.75, 9.54], [0.17, 7.52, 8.52], [5.86, 8.1, 0.53], [1.07, 9.86, 3.71], [2.25, 4.11, 5.99], [4.99, 1.42, 6.96], [3.18, 4.46, 9.48], [6.7, 7.61, 4.65], [4.31, 6.26, 1.42], [9.94, 6.29, 0.33], [1.0, 2.48, 3.58], [9.81, 3.38, 5.58], [7.6, 7.84, 2.33], [2.93, 0.47, 7.95], [0.73, 0.08, 8.95], [2.08, 6.51, 4.98], [0.25, 7.96, 6.11], [4.61, 3.22, 5.27], [9.0, 5.87, 2.39], [4.36, 0.1, 0.37], [6.86, 10.01, 1.46], [4.22, 7.12, 4.09], [10.04, 3.84, 1.72], [6.16, 1.93, 0.86], [4.71, 2.55, 9.08], [0.48, 10.18, 6.58], [6.96, 5.95, 0.38], [0.7, 7.4, 2.88], [7.42, 3.51, 4.71], [2.89, 8.58, 1.83], [5.18, 8.82, 2.82], [6.6, 1.85, 3.26], [6.29, 5.86, 2.9], [2.67, 8.85, 5.59], [6.47, 9.47, 6.48], [6.65, 3.2, 6.96], [6.75, 7.69, 8.53], [0.93, 4.85, 3.83], [8.73, 2.59, 0.03], [0.92, 2.24, 7.29], [4.82, 0.52, 4.52], [3.97, 4.9, 3.59], [2.51, 8.64, 9.38], [9.05, 8.06, 4.16], [5.19, 4.06, 1.23], [9.06, 9.85, 2.47], [6.97, 1.25, 8.68]], "Ta": [[2.44, 3.89, 1.65], [8.33, 1.23, 6.24], [0.49, 1.41, 1.3], [2.34, 6.44, 7.54], [0.49, 8.79, 0.82], [2.59, 1.38, 5.38]]}}, "density": {"method": "The volume that VASP's r²SCAN gave after the learned potential's quench.", "known_error": "Against 31 measured amorphous metals it was 3% high on average, and its root-mean-square error in a change was 9%.", "g_per_cm3": 8.14}}